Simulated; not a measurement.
{"formula": "NaLiS", "space_group": "Pnma", "property": "refractive index and optical absorption", "method": {"name": "r²SCAN by independent particles, moved to HSE06's gap, without excitons, local fields, phonons or spin–orbit coupling", "program": "dft", "known_error": "In our tests on 54 crystals with direct gaps over 1.2 eV, it missed the refractive index measured below the gap by 3% on average, while Abbe numbers were about a quarter too high, and absorption near the edge was often only half the measured."}, "notes": ["The remaining notes are on the crystal's structure and ground state.", "The gap in r²SCAN is typically 20 to 30% too narrow, by our tests."], "structure": {"cell": {"a": 6.839, "b": 4.054, "c": 7.361}, "sites": [["Na", "4c", 0.014, 0.25, 0.1831], ["Li", "4c", 0.143, 0.25, 0.5719], ["S", "4c", 0.2799, 0.25, 0.8937]], "relaxed_in": "r²SCAN", "starting_structure": "a calculated one from the Open Quantum Materials Database"}, "values": {"refractive_index_at_long_wavelengths": 1.95, "electronic_permittivity": 3.82, "refractive_index_at_589_nm": 2.02, "refractive_index_at_589_nm_by_polarisation": {"along a": 2.02, "along b": 2.0, "along c": 2.03}, "birefringence_at_long_wavelengths": 0.018, "birefringence_at_589_nm": 0.022, "abbe_number": 22, "onset_of_direct_absorption_at_1_per_μm_eV": 4.41, "onset_above_band_gap_eV": 0.06, "onset_of_direct_absorption_at_10_per_μm_eV": 5.19, "direct_absorption_at_589_nm_per_μm": 0, "efficiency_of_an_ideal_solar_cell_0.5_μm_thick_by_direct_absorption_percent": 0.0}, "ground_state": {"method": "r²SCAN", "program": "dft", "energy_above_hull_meV_per_atom": 0, "magnetic_order": "none"}, "notes_on_the_results": {"notes": ["Every transition is moved up by 0.31 eV, which makes the least direct gap 4.35 eV, as in HSE06. That is also its band gap.", "The transition across r²SCAN's least direct gap, at Γ, is allowed: its Kane energy 2|p|²/m is 3.22 eV, as a mean over polarisations (9.7 along a, 0.00 along b and 0.00 along c). Another strong transition lies only 0.07 eV higher, and isn't counted.", "Some polarisation reaches 1 per μm at 4.36 eV, and at 4.44 eV all of them do, a spread of 0.08 eV. By axis, it is first reached at 4.36 eV along a, 4.42 eV along b and 4.44 eV along c.", "Up to 11 eV, the mean ε₂, smoothed by 0.1 eV, has a peak of 8.8 at 6.5 eV.", "The onsets share the error of HSE06's gap. In our tests on crystals other than halides to which it gave 4 to 6 eV, HSE06 missed 14 measured band gaps by 0.4 eV on average, nearly always too narrow, and 28 edges of absorption by as much, either way."]}, "run_times": {"this_property": ["HSE06 single point with band energies (12 atoms, 45 k-points, bands at 3 k-points): 11 s on 16 vCPUs (Intel Xeon).", "r²SCAN single point with independent-particle optics (12 atoms, 90 k-points, 45-point k-mesh for the optics, 78 bands, k·p interpolation between the k-points): 50 s on 4 vCPUs (Intel Xeon).", "r²SCAN single point with independent-particle optics (12 atoms, 90 k-points, 1 k-point for the optics, 24 empty bands): 12 s on 4 vCPUs (Intel Xeon).", "Together these used 7.1 vCPU-minutes."]}}